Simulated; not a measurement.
{"formula": "Ba6Sr2Mg", "space_group": "C2/m", "property": "vacancy", "of": {"defect": "Ba vacancy", "site": ["Ba", "4i", 0.2811, 0, 0.1848], "charge": 0}, "method": {"name": "r²SCAN supercell, relaxed in a fixed cell", "program": "dft", "known_error": "In 25 pure metals the vacancy's energy was 0.3 eV from the measured one on average and up to 1.1 eV off; no alloy or metallic compound was checked, and of magnetic compounds only two oxides, whose O vacancies were 0.3 and 0.9 eV too high."}, "notes": ["It is in an antiferromagnetic supercell of 54 atoms that repeats every 13.3 Å.", "In the compound the chemical potential of Ba is at most its element's, and wherever it is lower, the vacancy costs less by as much.", "An element's sites are numbered in the order in which the structure lists them."], "caution": "The crystal's structure or ground state is in some doubt; see the notes after the results.", "structure": {"cell": {"a": 21.356, "b": 4.424, "c": 11.454, "beta": 99.1}, "sites": [["Ba", "4i", 0.1451, 0, 0.4551], ["Ba", "4i", 0.2811, 0, 0.1848], ["Ba", "4i", 0.4013, 0, 0.9084], ["Sr", "4i", 0.0386, 0, 0.751], ["Mg", "2d", 0, 0.5, 0.5]], "relaxed_in": "r²SCAN", "starting_structure": "a calculated one from the Alexandria database"}, "values": {"formation_energy_with_its_atom_put_in_its_element_eV": 1.65, "the_same_with_no_atom_moved_eV": 2.25, "element_as": "bcc Ba (space group Im-3m)", "change_of_net_moment_muB": 2.4}, "ground_state": {"method": "r²SCAN", "program": "dft", "energy_above_hull_meV_per_atom": 15, "magnetic_order": "antiferromagnetic"}, "notes_on_the_results": {"notes": ["Of the sites that DFT relaxed, the cheapest is Ba2. The energy with no atom moved is rough, since it adds the gain by relaxing as found on the relaxation's coarser k-points.", "Relaxing moves the nearest atoms: 10 Ba by between 0.28 Å inwards and 0.20 Å outwards; 2 Sr by 0.06 Å inwards.", "The final run's finer k-points raised the vacancy's energy by 0.58 eV, which is included. A learned potential (PET-OMat) gave DFT its first guesses, and found no other low minimum by pushing the atoms around this vacancy. Also relaxed: Ba3, 0.19 eV higher (its largest move is Ba's 0.20 Å); Ba1, 0.42 eV higher (its largest move is Mg's 0.29 Å). That comparison is only on the relaxation's coarser k-points.", "The remaining notes are on the crystal's structure and ground state.", "Only some starts reach its moments, and DFT often gives such a metal moments that the real one lacks, so this one's may not be real."]}, "run_times": {"this_property": ["The learned potential PET-OMat, relaxations of a supercell with a vacancy (53 atoms, 3 defect positions): 37 s on 16 vCPUs (AMD EPYC).", "r²SCAN relaxation in a fixed cell, 4 runs (6 k-points, spin-polarised, 4 steps): from 8.4 min (54 atoms) to 28 min (53 atoms) on 16 vCPUs (Intel Xeon), summing to 63 min.", "r²SCAN single point, 6 runs (spin-polarised): from 2.4 min (18 atoms, 18 k-points) to 1.7 h (53 atoms, 48 k-points) on 16 vCPUs (Intel Xeon), summing to 2.6 h.", "Together these used 58 vCPU-hours.", "Its runs, timed or not, include those on the perfect crystal, but not any shared ones behind its element's energy."]}}